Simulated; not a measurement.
{"film": "amorphous In–Ga–Zn oxide (In:Ga:Zn = 5:1:3)", "defect": "one added H", "method": "Plane-wave PAW DFT in VASP 6.6.1, with the potentials In_d, Ga_d_GW, Zn, O and H, at 450 eV, in a periodic amorphous cell of about 72 metal atoms, made self-consistent at the one k-point (¼, ¼, ¼). Each run begins with a rough one in PBEsol, which in a charged cell gives a BRMIX warning, as it starts from neutral atoms. Every run is a single point at a structure that r²SCAN relaxed in our DFT code, in a cell that a learned potential had quenched. A defect's structure is a minimum from a search about one site. It needn't be the lowest there, nor its charge the stable one. The cell has one defect for about 100 O, and a uniform background cancels any charge. Its O are matched to the perfect film's by the least movement, which also names any vacant site, and a distance from the defect is from the nearest of that site and its H. r²SCAN and LAK are meta-GGAs, and HSE06 is a screened hybrid. A shift is a core electron's binding energy, as XPS sees it, less its element's mean in the perfect cell. An initial-state shift has no hole, and is that of the depth of r²SCAN's 1s level, for the metals too. A shift with the hole comes from the cost in total energy of taking an electron from one atom's O 1s, In 3d, Ga 2p or Zn 2p shell and out of the cell, while the valence electrons relax, without spin, and the atoms and the other core electrons are held. That cost less the 1s level's depth is set against its mean over eight O, or two atoms of that metal, drawn at random from the perfect cell, and the difference is added to the initial-state shift. A defect's cell is aligned with the perfect one on the levels of the half of the atoms that lie furthest from the defect. The atoms described are any hydroxyl's O, the nearest metal to any H on metal and, where electrons are trapped, the nearby metal or pair of metals whose spheres gain most s electrons in r²SCAN. Beside an H, those must also match the metals that hold the electrons in our DFT code. If that leaves no O or no metal, the most changed one is added, which is that within 4 Å whose 1s level the defect moves most, up or down. In, Ga and Zn count as bonded to O within 2.65, 2.35 and 2.5 Å, and to H within 2.45, 2.2 and 2.25, and H to O within 1.3.", "film's_making": "The film is modelled by 6 cubic, periodic and stoichiometric cells of 168 atoms, with no surface and no hydrogen of their own. A learned potential cooled each from a melt, at 10 K/ps from 1,900 to 700 K, at no pressure. 2 more of this film's cells were dropped for beginning to crystallise. r²SCAN relaxed the cells to zero pressure, though a cube keeps a shear stress of about 1 GPa, and aged them: it put a vacancy (neutral, and +2) or a proton at each O, or a hydride beside each metal atom, relaxed, undid that and relaxed again, and kept any form that was over 0.04 eV lower with no O–O or metal–metal bond. A wider search can still find lower ones. A sputtered or ALD film isn't made so, and its structure may differ.", "known_errors": "An initial-state shift can have the wrong sign beside a defect: in our first 450 or so defects, r²SCAN's hole added 0.4 to 1.0 eV at a hydroxyl, and took 0.3 to 1.0 eV from a metal with trapped electrons, 0.2 ± 0.1 from a hydride's metal and 0.1 ± 0.2 from an O beside a vacancy. Beside a charged defect that was alone, with no free carriers, the shifts would be roughly 0.2 eV higher for each positive charge and lower for each negative one, which can be 100% of them, and that isn't added. The few drawn atoms leave the zero of the shifts with a hole unsure by about 0.04 eV, or 8% of a shift of 0.5 eV. In five defects' cells, a cutoff of 600 eV or four k-points moved r²SCAN's shifts by at most 0.01 eV, or 2% of their mean size. Between gases, such shifts were within about 5% of those of PySCF with all electrons, though each metal had only two or three gases. No larger cell was tried, and no second code has repeated a film.", "lab_check": "Against hydroxyls' measured O 1s shifts in eight crystalline hydroxides and oxyhydroxides, r²SCAN's were 14% (0.16 eV) off on average, mostly too small, which passes our bar of 25%. LAK's and HSE06's were 12% off. In amorphous InGaZnO₄, ZnGa₂O₄ and ZnAl₂O₄, seven separations of O 1s from a metal's line, less the same in that metal's own oxide, were 92% (0.23 eV) off in r²SCAN, which misses that bar, though the sources themselves scatter by 0.1 to 0.3 eV. The shifts of metal–metal bonds in GaSe and InSe had the right sign and were 33% too small, but are too few for a test. No shift at a vacancy or a hydride was checked.", "series": "XPS shifts: added H atoms in amorphous In–Ga–Zn oxide (In:Ga:Zn = 5:1:3)", "cell": {"name": "cell 1, site 163", "atoms_with_no_defect": "In40 Ga8 Zn24 O96", "side_Å": 12.89, "film's_density_g/cm³": 6.31}, "charge": "−1", "hydrogen_is": "H on metal", "atoms_within_4_Å_of_the_defect_or_described_below,_by_their_numbers_in_this_cell,_xyz_in_Å": "H 168: 0.00 0.00 0.00; In 4: 1.27 -1.34 -0.34; In 1: -0.25 1.13 -1.70; Ga 43: 1.31 1.40 1.12; O 121: 0.31 0.45 2.37; O 130: -2.05 -0.10 -1.35; O 150: 2.45 0.43 0.11; O 96: 0.18 2.49 0.10; O 143: 0.61 -0.78 -2.32; O 146: -0.64 -2.65 -0.54; Zn 61: -1.23 -1.64 -2.21; Zn 57: -1.72 0.44 2.49; O 163: -2.26 -1.29 1.69; O 166: 1.33 -2.33 1.63; O 136: -2.66 1.53 1.08; In 20: -1.02 -2.91 1.54; In 3: -3.46 -0.37 0.25; In 9: -1.45 3.27 1.20; In 14: 1.19 -1.16 3.43; O 86: 0.92 2.73 -2.57; O 72: 3.02 -2.49 -0.64", "about_this_form": ["This form came from a search for H on metal, which usually isn't the lowest at this charge: in r²SCAN a hydroxyl beside a metal–metal bond is often lower."], "atoms": [{"line": "O 1s of atom 143", "is": "the most changed O within 4 Å", "neighbours_(and_how_many_O_each_metal_has)": "Zn at 1.92 Å (5 O), Zn at 2.04 Å (4 O), In at 2.17 Å (5 O), In at 2.18 Å (6 O)", "from_the_defect_Å": 2.52, "in_the_perfect_film": "Zn at 1.98 Å (5 O), Zn at 2.06 Å (4 O), In at 2.13 Å (5 O), In at 2.17 Å (6 O)", "moved_from_there_Å": 0.15, "initial-state_shift_in_r²SCAN_eV": -0.15, "of_which_the_change_from_the_perfect_film_eV": -0.54, "shift_with_the_hole_eV": {"r²SCAN": -0.09, "LAK": -0.11, "HSE06": -0.12}}, {"line": "In 3d of atom 4", "is": "the nearest metal to an H on metal", "neighbours": "O at 2.11, 2.17, 2.17, 2.20 and 2.32 Å; H at 1.88 Å; nearest metal Ga at 3.11 Å", "from_the_defect_Å": 1.88, "in_the_perfect_film": "O at 2.16, 2.17, 2.17, 2.18, 2.26 and 2.37 Å; nearest metal Ga at 3.04 Å", "moved_from_there_Å": 0.15, "initial-state_shift_in_r²SCAN_eV": -0.08, "of_which_the_change_from_the_perfect_film_eV": -0.44, "shift_with_the_hole_eV": {"r²SCAN": -0.17, "LAK": -0.19, "HSE06": -0.19}}], "other_atoms_within_4_Å": {"columns": "the atom (and its neighbours), its distance from the defect in Å, its initial-state shift in r²SCAN, and the change in that from the perfect film, in eV", "rows": ["In 1 (6 O and 1 H, was 5 O) 2.06 0.32 -0.02", "Ga 43 (4 O) 2.22 -0.19 -0.15", "O 121 (InGaZn2, was In2GaZn) 2.44 0.08 0.06", "O 130 (In3Zn) 2.46 -0.34 -0.21", "O 150 (InGaZn) 2.48 -0.35 -0.32", "O 96 (In3Ga) 2.50 0.32 -0.19", "O 146 (In2GaZn) 2.78 0.37 -0.35", "Zn 61 (4 O) 3.02 0.01 -0.23", "Zn 57 (5 O) 3.06 0.02 0.21", "O 163 (In2Zn) 3.10 -0.58 0.02", "O 166 (In4, was In3) 3.14 0.10 0.10", "O 136 (In2Zn2) 3.25 -0.16 0.00", "In 20 (6 O, was 5 O) 3.45 0.39 -0.11", "In 3 (6 O) 3.49 -0.17 0.08", "In 9 (5 O) 3.78 0.39 -0.11", "In 14 (6 O, was 5 O) 3.82 0.03 -0.03", "O 86 (In3Zn) 3.86 -0.09 -0.10", "O 72 (In2Ga, was In2GaZn) 3.97 0.26 -0.19"]}, "initial-state_shifts_in_r²SCAN_of_the_cell's_96_O": {"mean_change_from_the_perfect_film_of_the_11_within_4_Å_eV": -0.16, "greatest_eV": {"here": 0.94, "at_the_same_sites_in_the_perfect_film": 1.18}, "number_over_+0.8_eV": {"here": 3, "at_the_same_sites_in_the_perfect_film": 2}}, "rough_addition_to_the_shifts_beside_the_defect_if_it_were_alone,_with_no_background_or_free_carriers,_as_a_point_charge_in_the_film's_calculated_static_permittivity_eV": -0.18, "mean_seconds_for_one_hole_on_16_vCPUs,_with_the_last_two_starting_from_r²SCAN's_orbitals": {"the start in PBEsol": 213, "r²SCAN": 344, "LAK": 450, "HSE06": 2360}, "run_times": ["r²SCAN ground state, with core levels and field gradients, in VASP, 2 runs (168 to 169 atoms): 608 to 720 s each on 16 vCPUs (AMD EPYC, Intel Xeon).", "single points with a core hole in r²SCAN, then LAK, then HSE06, in VASP, 2 runs (169 atoms): 2,493 to 4,244 s each on 16 vCPUs (AMD EPYC).", "LAK ground state, with core levels and field gradients, in VASP (169 atoms): 653 s on 16 vCPUs (Intel Xeon).", "HSE06 ground state, with core levels and field gradients, in VASP (169 atoms): 3,676 s on 16 vCPUs (AMD EPYC)."]}